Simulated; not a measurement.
{"series": "Scattering at Al3Y(0001), with about 8 annealed adsorbed atoms on each nm²", "what_changes": "the element", "about": "These values are gathered from the members' own records, and the series may have further members that aren't given here. A pair of members is compared in the methods that have both. The methods disagree on it if two put it in opposite orders, each by more than any stated margin, and it's otherwise too close to tell if one is within that margin. Signs are counted likewise. A percentage is null where the mean size is within the margin. Agreement between methods doesn't show that they're right.", "quantities": [{"quantity": "drift_lost", "methods_and_checks": ["Plane-wave PAW DFT in the DFT code gave the probabilities with which the face reflects each Bloch state at the Fermi level of a half-infinite crystal into each other one. Boltzmann's equation then gave what that costs a current along the face, with the crystal's own band velocities and one mean free path for all states. Nothing is fitted. Structures were relaxed in r²SCAN (with rVV10 under a sheet), in cells about 1 nm wide, but for steps and ordered layers. A learned potential first relaxed any defects and roughness, and annealed or melted any cover that was laid at random, which may have ordered. All methods share those structures. Faces and their endings were chosen by their geometry, and not by their energies. drift_lost is 0 for a face that keeps every electron's velocity along it, and 1 for a diffuse one, and it passes 1 where electrons are turned back. One minus it is the specularity that gives a thick film the same resistivity under Fuchs' boundary condition on this crystal's own Fermi surface. That isn't the one that the free-electron formula would fit, nor the share that keeps its wavevector. The added resistivity times the thickness is for one such face on a film that is much thicker than the mean free path, and doesn't depend on that path. Both are means over the current's directions in the face, unless one is named. A point defect's cross-section is the rise in drift_lost over the flat bare face's, times the area for each defect. The atoms are frozen. Left out are roughness on scales beyond the cell, any conduction by surface states or by a covering layer itself, collisions while an electron lingers at the face, and a thin film's own quantised bands. This method missed its lab check. The main method differed from 14 measured rises in resistivity of thin single-crystal films, of 6 elemental metals, by a factor of 1.8 on average (all too low), with a guessed roughness or cover and the other face diffuse. In the one magnet it was over fourfold too low. It differed from 12 measured effects of covering or roughening a face by a factor of 2.0 on average, and on differences between one metal's covers did hardly better than predicting none. Nearly all of those measurements are from one laboratory. No compound has a firm check. Earlier calculations of scattering at faces missed too. For adsorbates in eight small cells, a cutoff of 570 eV, a thicker slab and a denser self-consistent mesh each moved drift_lost by at most 1.5%, four times the summed k-points by at most 3% (but one bare face's by 7%), and a deeper and finer relaxation by at most 6%. Cells 1.5 times as wide moved it by at most 3% for four rough faces and by +13% for an oxidised one, and raised four lone adsorbates' cross-sections by 0 to 23%. A smearing of 0.2 eV can itself change a face's reflections. Quantum wave packets, in tight-binding models fitted to DFT, were run on wide unrelaxed films 4 to 10 nm thick, with a lifetime of 15 fs. Their rise over the bulk's resistivity was the following multiple of this model's for the same finite film: 1.07 to 1.4 for rough Cu(111) and Cu(100), 1.4 to 1.6 for rough Rh(111), 1.6 to 2.4 for rough Mo(100), 0.8 to 0.9 for flat Cu(111), 1.2 to 1.3 for flat Rh(111), and 1.6 to 1.9 for flat Mo(100). On flat Cu(100) they gave a rise of 2 to 4%, where this model gives under 0.5%."], "members": [{"member": "flat and bare", "r²SCAN": 0.336, "PBEsol": 0.335, "LAK": 0.323}, {"member": "about 8 O atoms on each nm², laid at random and annealed", "note": "Its two samples' drift_lost differs by 0.09.", "r²SCAN": 0.706, "PBEsol": 0.722, "LAK": 0.696}], "agreement": {"margin": 0.02, "all methods": {"on_each_member's_sign": {"agree": 2, "disagree": 0}, "on_each_pair's_order": {"agree": 1, "disagree": 0}}, "PBEsol against r²SCAN": {"on_each_member's_sign": {"agree": 2, "disagree": 0}, "on_each_pair's_order": {"agree": 1, "disagree": 0}, "mean_difference": 0.0075, "mean_absolute_difference_as_percent_of_the_mean_size": 1.6, "mean_absolute_difference_in_changes_between_members_as_percent_of_their_mean_size": 4.6}, "LAK against r²SCAN": {"on_each_member's_sign": {"agree": 2, "disagree": 0}, "on_each_pair's_order": {"agree": 1, "disagree": 0}, "mean_difference": -0.0115, "mean_absolute_difference_as_percent_of_the_mean_size": 2.2, "mean_absolute_difference_in_changes_between_members_as_percent_of_their_mean_size": 0.8}}}]}